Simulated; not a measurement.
{"formula": "Sc2AgGa3", "space_group": "Pmm2", "property": "relaxed structure and formation energy", "method": {"name": "r²SCAN", "program": "dft", "known_error": "On alloys and other crystals with few anions or none in our tests, it missed measured formation enthalpies by 0.05 eV per atom and volumes by 1.5% on average. Its competing phases and elements may have used any of our builds. Put on one zero, their energies agreed within 0.13 meV per atom in nine of ten, but about one magnetic run in fifty ended in another state."}, "notes": ["A learned potential took the relaxation's first steps, and DFT finished it. No distortion of lower symmetry was looked for, except any that an order of spins or orbitals brings, so the crystal may be unstable against one.", "The hull is built from a list of measured and predicted phases of these elements, in the same method. Most of those were relaxed by a learned potential and then loosely by DFT, which in a few left the potential's cell as it was.", "In our tests the cohesive energies of 22 transition metals missed by 0.4 eV per atom on average, and a compound carries its elements' errors in proportion.", "The states at the Fermi level are averaged over about 0.1 eV.", "A label such as Sc1 counts that element's sites, in the structure's order.", "The formation energy is relative to hcp Sc (ferromagnetic in r²SCAN, unlike the real metal; the moments lower that metal by about 40 meV per Sc atom), fcc Ag and α-Ga."], "caution": "Some of these results are doubtful; see the notes after them.", "structure": {"cell": {"a": 3.227, "b": 4.407, "c": 7.589}, "sites": [["Sc", "1a", 0, 0, 0], ["Sc", "1b", 0, 0.5, 0.4801], ["Ag", "1c", 0.5, 0, 0.6597], ["Ga", "1c", 0.5, 0, 0.3241], ["Ga", "1d", 0.5, 0.5, 0.1552], ["Ga", "1d", 0.5, 0.5, 0.8242]], "relaxed_in": "r²SCAN", "before_relaxation": {"source": "a calculated one, made by putting other elements into a structure from the Materials Project or the Crystallography Open Database and relaxing it with the learned potential PET-OMat", "space_group": "Pmm2", "cell": {"a": 3.249, "b": 4.441, "c": 7.672}, "sites": [["Sc", "1a", 0, 0, 0], ["Sc", "1b", 0, 0.5, 0.4791], ["Ag", "1c", 0.5, 0, 0.6595], ["Ga", "1c", 0.5, 0, 0.3247], ["Ga", "1d", 0.5, 0.5, 0.1549], ["Ga", "1d", 0.5, 0.5, 0.8235]]}}, "values": {"formation_energy_eV_per_atom": -0.552, "energy_above_hull_meV_per_atom": 7, "cohesive_energy_eV_per_atom": 3.79, "band_gap_eV": 0.0, "states_at_fermi_level_per_eV_per_atom": 0.51, "unenhanced_sommerfeld_coefficient_mJ_per_K2_per_mol_of_atoms": 1.2, "density_g_per_cm3": 6.26, "volume_Å3_per_atom": 17.99, "magnetic_order": "ferromagnetic", "kind_of_order_is_decided_in_this_method": false, "net_moment_μB_per_formula_unit": 0.23, "dimensions_of_bonding": 3, "is_polar": true, "nearest_neighbours_Å": {"Ga–Ga": 2.51, "Ag–Ga": 2.53, "Sc–Ga": 2.94}, "neighbours": {"Sc1": "10 Ga (2 at 2.94, 4 at 2.97 and 4 at 3.04 Å), 2 Ag at 3.05 Å and 2 Sc at 3.23 Å", "Sc2": "8 Ga (2 at 2.95, 4 at 2.98 and 2 at 3.07 Å), 4 Ag at 3.05 Å and 2 Sc at 3.23 Å", "Ag": "3 Ga (2 at 2.53 and 1 at 2.55 Å), 6 Sc at 3.05 Å and 2 Ag at 3.23 Å", "Ga1": "1 Ag at 2.55 Å, 4 Ga (2 at 2.55 and 2 at 3.23 Å) and 6 Sc (2 at 2.94 and 4 at 2.98 Å)", "Ga2": "5 Ga (1 at 2.51, 2 at 2.55 and 2 at 3.23 Å) and 6 Sc (2 at 2.95 and 4 at 2.97 Å)", "Ga3": "3 Ga (1 at 2.51 and 2 at 3.23 Å), 2 Ag at 2.53 Å and 6 Sc (4 at 3.04 and 2 at 3.07 Å)"}, "lowest_mixture_of_other_formulas": [{"formula": "Sc3AgGa5", "space_group": "P-62m", "share_of_atoms": 0.75, "formation_energy_eV_per_atom": -0.583, "structure_is_by_analogy": true}, {"formula": "ScAgGa", "space_group": "Imm2", "share_of_atoms": 0.25, "formation_energy_eV_per_atom": -0.474, "structure_is_by_analogy": true}], "energy_above_that_mixture_meV_per_atom": 3}, "notes_on_the_results": {"notes": ["Its moments are too faint for the states to be ranked, so the kind of order isn't decided.", "The crystal lies 7 meV per atom above another structure of this formula, one built by analogy with a form of Y₂AgGa₃, in space group P3m1. That structure has a formation energy of −0.560 eV per atom and 18.4 Å³ per atom, and is listed with 6 atoms in its primitive cell. On its own mesh of k-points, that structure's gap is zero in r²SCAN.", "The relaxed crystal is itself among the listed phases, one built by analogy with a form of Sc₂CuGa₃.", "DFT often gives a metal weak moments that the real one lacks, so this one's may not be real."]}, "run_times": {"relaxation_and_ground_state": ["The learned potential PET-MAD, first guess at the structure, which DFT may not use (6 atoms): 11 s on 4 vCPUs (AMD EPYC).", "r²SCAN single point, 10 runs: from 10 s (6 atoms, 288 k-points, light settings) to 84 s (12 atoms, 144 k-points, spin-polarised, light settings) on 4 vCPUs, summing to 5.7 min.", "r²SCAN single point, 2 runs (12 atoms, 168 k-points, spin-polarised, light settings): 7 s each on 16 vCPUs (AMD EPYC).", "r²SCAN relaxation (6 atoms, 336 k-points, spin-polarised, 5 steps): 96 s on 4 vCPUs (Intel Xeon Platinum 8488C).", "r²SCAN relaxation (6 atoms, 840 k-points, spin-polarised, 4 steps): 34 s on 16 vCPUs (Intel Xeon).", "r²SCAN single point with band energies (6 atoms, 840 k-points, bands at 338 k-points, spin-polarised): 1.9 min on 4 vCPUs (Intel Xeon Platinum 8259CL).", "Together these used 50 vCPU-minutes."]}}